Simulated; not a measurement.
{"formula": "ZnSn(SO4)2", "space_group": "R-3", "property": "orbital make-up of the electronic states", "method": {"name": "r²SCAN, with Löwdin's projections of the states", "program": "our DFT code", "known_error": "In our tests on 61 crystals, our DFT code and VASP agreed within 0.05 eV on a centre and 1 point on a share nine times in ten, but another choice of orbitals often changes a share by 10 to 60% of itself, and typically moves a centre by 0.1 eV, or by 0.3 for an early metal's d and 0.7 for a metal's p."}, "notes": ["Our DFT code projects the states on free atoms' orbitals, made orthogonal by Löwdin's method, and our own script averages over energy, so counts and shares are approximate.", "A shell's centre is the mean energy of the middle 80% of its filled states, over all its element's atoms, and its marks are the means around their 10% and 90% points. Its count includes its share of the bonds, so a formally empty shell has one too.", "What a shell has below the lowest energy that is counted, as in the 2s bands of N, O and F, is left out, so its count can be short.", "In our tests against measurement (in arXiv:1505.05245 and arXiv:2007.11150), r²SCAN put the d states of Zn and Cd 1.6 to 3.2 eV too high.", "Energies are from the valence-band top, and states are counted down to −12 eV, or −17 for Zn 3d and Sn 5s. A shell may have gaps between its marks, so its centre is a mean and needn't be a level. Weight in a distant band can pull a mark far out, and the centre too.", "The shares of the highest filled and the lowest empty state are means over any states that are degenerate with them. Those within 0.3 eV can differ, since a flatter band nearby can outweigh that state.", "The rest of the states lies in shells that aren't named, such as most elements' outer s, or in no orbital, as between the atoms. Most metals' empty p shells aren't projected on, so their neighbours' counts and shares take in part of that weight.", "These states are calculated without spin–orbit coupling, which would split Sn 5p.", "The remaining notes are on the crystal's structure and ground state.", "The gap in r²SCAN is typically 20 to 30% too narrow, by our tests."], "structure": {"cell": {"a": 4.791, "c": 21.329}, "sites": [["Zn", "3a", 0, 0, 0], ["Sn", "3b", 0, 0, 0.5], ["S", "6c", 0, 0, 0.2534], ["O", "6c", 0, 0, 0.1835], ["O", "18f", 0.0079, 0.298, 0.7255]], "relaxed_in": "r²SCAN", "starting_structure": "a calculated one from the Alexandria database"}, "values": {"filled_shells": {"Zn 3d": {"electrons_per_atom": 10.0, "centre_eV": -3.76, "lower_mark_eV": -5.1, "upper_mark_eV": -2.0}, "Sn 5s": {"electrons_per_atom": 2.0, "centre_eV": -3.36, "lower_mark_eV": -6.2, "upper_mark_eV": -0.3}, "Sn 5p": {"electrons_per_atom": 0.8, "centre_eV": -3.67, "lower_mark_eV": -7.4, "upper_mark_eV": -1.2}, "S 3p": {"electrons_per_atom": 1.2, "centre_eV": -6.26, "lower_mark_eV": -7.1, "upper_mark_eV": -3.5}, "O 2p": {"electrons_per_atom": 4.9, "centre_eV": -3.02, "lower_mark_eV": -7.1, "upper_mark_eV": -0.5}}, "shares_within_0.3_eV_of_the_valence_band_top_percent": {"O 2p": 82, "Sn 5s": 10, "Zn 3d": 6, "the rest": 2}, "shares_within_0.3_eV_of_the_conduction_band_bottom_percent": {"Sn 5p": 76, "O 2p": 4, "S 3p": 3, "the rest": 17}, "shares_of_the_highest_filled_state_percent": {"O 2p": 78, "Sn 5s": 14, "Zn 3d": 6, "the rest": 1}, "shares_of_the_lowest_empty_state_percent": {"Sn 5p": 74, "S 3p": 2, "O 2p": 2, "the rest": 22}}, "ground_state": {"method": "r²SCAN", "program": "our DFT code", "energy_above_hull_meV_per_atom": 65, "magnetic_order": "none"}, "run_times": {"this_property": ["Our DFT code, r²SCAN single point with density of states (12 atoms, 6×6×6 k-mesh, 14×14×14 k-mesh for the density of states): 24 s on 16 vCPUs (AMD EPYC)."]}}